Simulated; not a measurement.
{"formula": "Gd2Si2O7", "space_group": "C2/m", "property": "magnetic ordering temperature, exchange couplings and magnons", "method": {"name": "r²SCAN fit to collinear orders' energies, with a classical Monte Carlo", "program": "The DFT code and UppASD 6.0.2", "known_error": "Our tests had too few crystals with such spins to give its error."}, "notes": ["These values belong to the calculated collinear order, which may well not be the real one, and another order would have others.", "The couplings are from the energies of collinear orders, with the relaxed crystal held. 16 runs were made, in cells of up to 22 atoms. The k-meshes have 30 to 75 points.", "The model leaves out anisotropy, which can hold a collinear order against a small gain.", "The Curie–Weiss temperature is much rougher than an ordering temperature, and can have the wrong sign where couplings compete.", "A coupling's neighbours are the number of such pairs that an atom of its first site has, on average.", "With the same couplings, quantum spins S would have mean-field and Curie–Weiss temperatures (S + 1)/S times as large as these classical ones.", "The model leaves out the spins' dipolar energy, which matters where they order at a few kelvin.", "The remaining notes are on the crystal's structure and ground state.", "The gap in r²SCAN is typically 20 to 30% too narrow, by our tests.", "r²SCAN can choose the wrong magnetic order, or give one to a crystal that really has none."], "caution": "Some of these results are doubtful; see the notes after them.", "values": {"neel_temperature_K": null, "mean_field_temperature_K": null, "curie_weiss_temperature_K": -10, "model_keeps_the_order": false, "magnon_bandwidth_meV": null, "mean_spins_with_what_they_induce_μB": {"Gd": 7.0}, "chief_couplings": [{"pair": "Gd–Gd", "distance_Å": 3.55, "neighbours": 1, "spins": "opposed", "J_meV": -0.89}, {"pair": "Gd–Gd", "distance_Å": 3.63, "neighbours": 2, "spins": "opposed", "J_meV": -0.84}, {"pair": "Gd–Gd", "distance_Å": 4.75, "neighbours": 2, "spins": "parallel", "J_meV": -0.02}, {"pair": "Gd–Gd", "distance_Å": 5.57, "neighbours": 1, "spins": "opposed", "J_meV": -0.02}, {"pair": "Gd–Gd", "distance_Å": 5.93, "neighbours": 2, "spins": "opposed", "J_meV": -0.01}]}, "structure": {"cell": {"a": 6.979, "b": 9.116, "c": 4.748, "beta": 101.49}, "sites": [["Gd", "4g", 0, 0.3054, 0], ["Si", "4i", 0.2164, 0, 0.4146], ["O", "2c", 0, 0, 0.5], ["O", "4i", 0.3763, 0, 0.7136], ["O", "8j", 0.2358, 0.1469, 0.2257]], "relaxed_in": "r²SCAN", "starting_structure": "a calculated one from the Alexandria database"}, "ground_state": {"method": "r²SCAN", "program": "dft", "energy_above_hull_meV_per_atom": 9, "magnetic_order": "antiferromagnetic"}, "notes_on_the_results": {"notes": ["They are fitted to E = −Σ J e·e over pairs of unit vectors, so a positive J favours parallel spins. There are 7 couplings, out to 5.9 Å, which take in those of longer bonds. Of the couplings, 2 are too small to tell from none, and taken as none. The fit misses the energies by 0.00 meV per spin, where those energies span 2.6 meV per spin.", "All of one atom's couplings add up to: Gd +2.57 meV. In such a sum each counts as positive where it favours this order. In the model, parallel spins lie 2.6 meV per spin above this order, with the structure held.", "Cooled in UppASD, the model ends in another collinear order, 0.01 meV per spin below this order. That gain is 1.1% of the cooled state's energy. In that state the Gd–Gd pairs at 4.75 Å that are parallel in this order have a mean cosine of −1.00, and the Gd–Gd pairs at 5.93 Å that are opposed in this order have a mean cosine of +1.00.", "In a classical Monte Carlo (UppASD) the cooled state orders at 4.5 K, against 10 K in mean field. Since that state isn't the collinear order that was calculated, neither of its temperatures is given as a value. In one direction its order has next to no stiffness, since its layers or chains are hardly coupled or since couplings cancel, and a lone layer or chain of such spins never quite orders. So the Monte Carlo's figure is only an estimate: the temperature at which the order spreads across the finite sample that was simulated, or across one of its layers. Whether and where the real crystal orders would depend on its anisotropy and on quantum fluctuations, which are left out.", "The remaining notes are on the crystal's structure and ground state.", "The crystal lies 9 meV per atom above another structure of this formula, a measured one (COD 8103805) in space group P-1."]}, "run_times": {"this_property": ["r²SCAN single point, 11 runs (spin-polarised): from 18 s (11 atoms, 75 k-points) to 58 s (22 atoms, 36 k-points) on 4 vCPUs, summing to 5.2 min.", "r²SCAN single point, 5 runs (22 atoms, spin-polarised): from 8 s to 12 s (both of those: 36 k-points) on 16 vCPUs (AMD EPYC), summing to 47 s.", "UppASD, classical Heisenberg Monte Carlo temperature scan with the model's ground state (2 spins and 8 couplings per cell, supercells of some thousands of spins): 57 s on 16 vCPUs (AMD EPYC).", "Together these used 49 vCPU-minutes."]}}